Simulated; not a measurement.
{"formula": "LiMg2InSe4", "space_group": "Pmn2_1", "property": "point defect", "of": {"defect": "In vacancy"}, "method": {"name": "r²SCAN+rVV10 supercell at one k-point, searched from several starting structures in PBEsol, corrected for its size, and set against HSE06's band edges", "program": "VASP 6.6.1, with our DFT code for the band edges and the permittivity, and pydefect 0.10.1 for the correction"}, "notes": ["Charges from +3 to −3 were calculated, in a supercell of 48 atoms whose images lie 9.9 Å apart. There, at one mean-value k-point, away from Γ, VASP relaxed 45 defect structures with PBEsol, and then, with r²SCAN+rVV10, the best at each charge that the defect held. A relaxation stops, often at its first step in the second functional, once it is predicted to gain under 4 meV more in the first or 8 meV in the second, and that gain is counted. One that runs out of steps may have up to 50 meV left. The size correction (after Kumagai and Oba) uses a static permittivity of 7.0 to 7.6 by axis.", "The remaining notes are on the crystal's structure and ground state.", "The gap in r²SCAN+rVV10 is typically 20 to 30% too narrow, by our tests."], "caution": "Some of these results are doubtful; see the notes after them.", "values": {"stable_charges": null, "transition_levels": null, "formation_energy_with_fermi_level_at_valence_band_top_eV": null, "formation_energy_with_fermi_level_in_mid_gap_eV": null}, "structure": {"cell": {"a": 8.431, "b": 7.248, "c": 6.813}, "sites": [["Li", "2a", 0, 0.1624, 0], ["Mg", "4b", 0.2486, 0.3324, 0.4988], ["In", "2a", 0, 0.8309, 0.4977], ["Se", "2a", 0, 0.1668, 0.6269], ["Se", "2a", 0, 0.8313, 0.1171], ["Se", "4b", 0.246, 0.3326, 0.1211]], "relaxed_in": "r²SCAN+rVV10", "starting_structure": "a calculated one from the Alexandria database"}, "ground_state": {"method": "r²SCAN+rVV10", "program": "our DFT code", "energy_above_hull_meV_per_atom": 13, "magnetic_order": "none"}, "notes_on_the_results": {"notes": ["The band edges are HSE06's, by our DFT code, 3.1 eV apart. Aligned by the mean electrostatic potential, HSE06's valence-band top lies 0.32 eV below r²SCAN+rVV10's, and its conduction-band bottom 0.15 eV above r²SCAN+rVV10's, whose gap is 2.64 eV with the supercell's settings. Unless it is said below, a deep level stays put while those edges move, so its depth changes by that edge's shift.", "The defect's levels aren't settled, since at a charge of +1 the whole cell rearranged. Started from the same rearrangement, the perfect supercell gains nothing that matters in PBEsol, so the rearrangement is the defect's own, and reaches too far for this cell.", "The study goes on without counting those runs of the defect, so none of the numbers below is settled. As the Fermi level rises through the gap, the defect's charge goes from +2 to +1, then 0, then −1, then −2, then −3. (+2/+1) lies 0.95 eV above the valence-band top and 2.16 eV below the conduction-band bottom. (+1/0) lies 1.18 eV above the valence-band top and 1.93 eV below the conduction-band bottom. (0/−1) lies 1.44 eV above the valence-band top and 1.67 eV below the conduction-band bottom. (−1/−2) lies 2.15 eV above the valence-band top and 0.96 eV below the conduction-band bottom. (−2/−3) lies 2.39 eV above the valence-band top and 0.72 eV below the conduction-band bottom.", "At a charge of −3, its 4 nearest Se (at first 2.59 Å away) move about 0.05 Å inwards. At a charge of −2, with one unpaired electron and 89% of the atoms' spin on two Se, its 4 nearest Se (at first 2.59 Å away) move by up to 0.4 Å inwards. At a charge of −1, one Mg atom nearby moves 1.3 Å towards the site, and then has 4 Se at 2.56 to 2.67 Å, while one other Mg atom moves 1.2 Å towards the site, and two Se have formed a bond of 2.43 Å. At a charge of 0, with one unpaired electron and 84% of the atoms' spin on two Se, its 4 nearest Se (at first 2.59 Å away) move by up to 0.7 Å inwards, and two Se have formed a bond of 2.43 Å. At a charge of +1, one Se atom nearby moves 3.1 Å, into the empty site, and then has 3 Se at 2.57 to 2.62 Å.", "Formation energy, not settled: 2.97 eV with the Fermi level in mid-gap (0.96 eV at the valence-band top and −0.26 eV at the conduction-band bottom), under the conditions of growth that favour the defect most, with a chemical potential, counted from the element at 0 K, of −1.88 eV for In, in equilibrium with solid MgSe from the Materials Project, solid LiInSe₂ from the Materials Project, solid Li₂Se from the Materials Project and solid MgSe₂ from the Materials Project. Under the conditions that favour it least, it costs 1.88 eV more. Where the energy is below zero, the defect would form until it had moved the Fermi level. These energies put the crystal 13 meV per atom above its competing phases of other formulas, which is within the functional's error, so it is taken as level with them, which narrows the chemical potentials' range or fixes them.", "At a charge of 0 the defect can capture an electron from the conduction-band bottom, which frees 1.67 eV. Its luminescence isn't settled, since its levels aren't, so these numbers are only for information. The atoms then move, by 23.3 amu^½ Å in mass-weighted distance, and give 0.30 eV to phonons, so the emission peaks at 1.37 eV. Of that relaxation, 0.17 eV is the correction for the cell's size, mostly for the ions' polarisation beyond it. The motion and its forces are only those within the cell. By the forces that set off that motion, the phonons' mean energy is 45 meV, and so the Huang–Rhys factor is 6.8. That makes the band 0.27 eV wide at half its height in the cold, and 0.33 eV at 300 K. The two states' parabolas cross 1.5 eV up, which is the classical barrier to capture without light. Any error in HSE06's gap passes into these energies.", "At a charge of +3, +1, 0 and −1 at least one starting structure didn't settle, or rearranged the whole cell, and is left out. At a charge of −1 or above, the vacancy's holes can bond the anions around it in many ways. So further starting structures brought those anions together, or moved one towards the empty site. The most promising new structures, if any, were also relaxed in r²SCAN+rVV10, and count where it finds them clearly lower. A still lower one isn't ruled out.", "These further numbers aren't settled. Another state at a charge of +1 isn't counted, since the whole cell rearranged. If it is counted, then by r²SCAN+rVV10's own states, at +3, +2, +1, 0, −1, −2 and −3, (+2/+1) lies 0.55 eV above the valence-band top, and (+1/−1) lies 1.51 eV above the valence-band top.", "At a charge of +1 it has in effect become Se on In's site beside a vacancy of Se. No barrier to that change was calculated, so a plain vacancy may persist, with other levels. Only the nearest neighbours are listed, so longer bonds may be left out."], "on_the_method": {"known_error": "This sort of defect wasn't checked systematically, but donors' levels deeper than 0.1 eV were 0.4 eV from measured ones on average, and anion vacancies' 0.6 eV; formation energies were 0.5 eV off for Schottky and Frenkel pairs, nearly all in halides, and a like calculation of neutral oxygen vacancies was 0.8 eV off."}}, "run_times": {"this_property": ["Our DFT code, r²SCAN single point, 2 runs (16 atoms): 16 s (24 k-points) and 33 s (96 k-points) on 4 vCPUs (Intel Xeon).", "Our DFT code, r²SCAN single point with band energies (16 atoms, 24 k-points, bands at 54 k-points): 28 s on 16 vCPUs (Intel Xeon).", "Our DFT code, r²SCAN single point with band energies, 2 runs (16 atoms, bands at 4 k-points): 20 s (24 k-points) and 26 s (54 k-points) on 4 vCPUs (Intel Xeon).", "Our DFT code, HSE06 single point with band energies (16 atoms, 36 k-points, bands at 2 k-points): 3.5 min on 16 vCPUs (Intel Xeon).", "Our DFT code, r²SCAN DFPT Γ-point phonons, permittivity and Born charges with their ground state (16 atoms, 36 k-points, further k-points of its own for the field's response): 2.1 min on 16 vCPUs (Intel Xeon).", "pydefect, finite-size charge corrections, 52 runs: 2 to 3 s each on 4 vCPUs (AMD EPYC), summing to 2.3 min.", "Its runs, timed or not, include those on the perfect crystal, and any on an element, but not those behind its hull of competing phases."]}}